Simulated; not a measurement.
{"reaction": "[Ga(H₂O)₆]³⁺ + C₁₀H₈N₂ ⇌ [Ga(C₁₀H₈N₂)(H₂O)₄]³⁺ + 2 H₂O", "what": "Binding of C₁₀H₈N₂, to give Ga(III) with 1 × 2,2′-bipyridine, at a net charge of +3", "ligand": {"name": "2,2′-bipyridine", "as_a_neutral_molecule": "C₁₀H₈N₂", "SMILES_without_its_movable_protons,_and_with_its_donors_numbered": "[n:1]1ccccc1-c1cccc[n:2]1"}, "about": "An equilibrium in water at 25 °C and infinite dilution, of the sort that decides what wet etches, cleans and polishes dissolve and keep in solution. A complex here has one central atom, and is given in its lowest form found, with whatever number of bound waters that has. Ions and ligands are crossed to fill series, so many of these species would really precipitate, polymerise or react further, or form too slowly to be seen, and none of that is considered.", "series": ["Binding of C₁₀H₈N₂, to give M(III) with 1 × 2,2′-bipyridine, at a net charge of +3", "Binding of L, with a charge of 0, to give Ga(III) with 1 × L, at a net charge of +3", "Binding of C₁₀H₈N₂, to give Ga(III) with n × 2,2′-bipyridine, at a net charge of +3"], "method": {"solvent": "There are two models of the water, both inside a continuum. The fuller one gives each solute 12 explicit outer waters, beyond any that are bound to its centre. The other has no outer waters. The continuum has no hydrogen bonds, and hydrates small or highly charged ions too weakly, so without outer waters a reaction that neutralises charge is often too favourable by many powers of ten.", "structures": "The learned potential OrbMol-v2, with a cheap continuum and corrections from DFT, searched the number of bound waters, the donors, the protons' places, the shape and the conformation. The lowest forms were then relaxed in B3LYP-D4 by PySCF, in C-PCM water with SMD's radii, with def2-SVP on H to F, def2-TZVP on heavier atoms (less the main groups' f functions), and diffuse functions on N, chalcogens and halogens. They were ranked by their free energy in ωB97M-V, the main method, less 8 kJ/mol for each bound water, which is our estimate of its gain from outer waters. The lowest was given outer waters, as were any close second and any likely form with one or two more bound waters, which may last only among outer ones. The lowest of those was then taken, by that method and the potential's vibrations, or by DFT's own where those were in doubt. It's used in every method. The model with no outer waters uses the form from which that cluster was begun, which needn't be its own lowest. Except under its clusters, a species is described below as it is with no outer waters.", "outer_waters": "The learned potential searched about 250 arrangements of the outer waters on that form, and B3LYP-D4 relaxed the whole of the likeliest cluster in which the solute keeps its protons and ligands. Its vibrations are from one-sided differences of DFT's forces, less the potential's estimate of their anharmonic error. A solute X has the chemical potential of X(H₂O)₁₂, less that of (H₂O)₁₂ at a twelfth of the liquid's concentration. One minimum so stands for the liquid's many arrangements. Bound waters may come off as it relaxes, which leaves more than 12 outer ones, and those further ones are subtracted at water's own chemical potential. The solute's conformation isn't searched again among the waters, so it may keep an inner hydrogen bond that they would really open. A free ligand, or an ion with only water's ligands, usually has the mean of two or three independent searches. Any CCSD(T) value with outer waters is ωB97M-V's, plus what CCSD(T) changes in the reaction without them, in which each proton is for this counted as H₃O⁺ less H₂O. There is none if a species has another form among the waters.", "free_energies": "All methods share the terms for nuclear motion: a rigid rotor with B3LYP-D4's unscaled harmonic vibrations, from differences of its forces, with Grimme's free-rotor entropy for modes under about 100 cm⁻¹. Small imaginary wavenumbers, which waters' nearly free turns often give, count as real. The terms include the spin's multiplicity and the symmetry number, which for a complex and its clusters is that of its donors on the nearest ideal polyhedron, halved if it's chiral and its ligand isn't. A linear complex has the whole molecule's, if that is larger. Other forms, conformers and orbital degeneracy aren't counted. Solutes are at 1 mol/L, and water is the pure liquid.", "energies": "Final energies are single points by PySCF, in the def2-TZVPD basis with density fitting, in SMD's continuum of water at 25 °C, with SMD18's radii for Br and I and at least 2 Å for each metal. Elements past Kr have def2's scalar-relativistic core potentials, and there is no other relativity, no spin–orbit coupling and no counterpoise correction. The second continuum is C-PCM, with 1.2 times the van der Waals radii (1.32 Å for H, and at least 2.4 Å for metals) and no surface tensions. The values in a vacuum are on the same structures. There most ions with two or more negative charges don't bind their last electrons, which only the basis holds in.", "water": "With outer waters, a water molecule's chemical potential is the step from (H₂O)₁₂ to (H₂O)₁₃, by the means of about 16 searches of each. Without them, it's that of one molecule in the continuum, at 55.34 mol/L.", "properties": "Charges, spins and Wiberg's bond orders are of ωB97M-V's orbitals in SMD, in intrinsic atomic orbitals that are built on the free atoms' Hartree–Fock orbitals. The frontier levels are that calculation's too, where the lowest empty one is often a diffuse state, and the dipole is about the centre of mass.", "tests": "Of 464 species that were searched again with twice the starts, 13 came out over 14 kJ/mol lower with outer waters, which is 2.5 powers of ten in a constant, and 13 as much higher. The largest fall was 25 kJ/mol. Of 925 searches of outer waters on ions that had several, 1 ended over 25 kJ/mol above their middle one, or the lower of two. Such a stray is left out, but wouldn't be noticed in a complex with a ligand, which nearly always has only one. In 189 reactions with no outer waters, ωB97M-V/def2-QZVPPD was 2.9 kJ/mol from the main method on average (4.2% of their free energies' mean size). In 189 reactions with no outer waters, ωB97M-V by Psi4 was 0.9 kJ/mol from the main method on average (1.3% of their free energies' mean size).", "runs": "The runs below include those on rival forms, whose warnings needn't apply to the forms that are used."}, "results": [{"model": "with 12 outer waters", "equation": "[Ga(H₂O)₆]³⁺ + C₁₀H₈N₂ ⇌ [Ga(C₁₀H₈N₂)(H₂O)₄]³⁺ + 2 H₂O", "known_error": "Against 553 binding constants that were measured, or follow from measured constants, ωB97M-V's values with 12 outer waters were 2.5 powers of ten off on average (50% of their mean size), with a mean error of +1.8. The other methods' average misses were: PBE0-D3(BJ) 3.3, r²SCAN-D4 2.9, CCSD(T) 2.5 (on 131). Between like-charged cases that differ only in the ion or the ligand, the 2741 changes were off by 67% of their measured mean size, and 92% of the 1754 of a power of ten or more had the right sign. Within one oxidation state, the 2708 changes were off by 67% of their measured mean size, and 92% of the 1736 of a power of ten or more had the right sign. The check of ωB97M-V, whose marks were 2 powers of ten, 50% and 85%, was missed. For the 172 with a ligand that we class, like this one, as binding by two donors, the mean error was +2.3, with a standard deviation of 1.8. For the 7 with this ion, the mean error was +3.3, with a standard deviation of 3.2. For the 3 with this ligand, the mean error was +3.6. Too few have this case's charges to give an error for those.", "scatter": "Independent searches of one solute's outer waters scatter by about 6 kJ/mol, which here is a standard deviation of about 1.3 in the value.", "log₁₀ K of binding": {"ωB97M-V": 8.1, "PBE0-D3(BJ)": 10.5, "r²SCAN-D4": 8.0}, "agreement": "The 3 methods agree in sign, and span 2.5, or 31% of ωB97M-V's value. They share the structures and the model of the water, whose errors aren't in that spread."}, {"model": "with no outer waters", "equation": "[Ga(H₂O)₆]³⁺ + C₁₀H₈N₂ ⇌ [Ga(C₁₀H₈N₂)(H₂O)₄]³⁺ + 2 H₂O", "known_error": "Against 553 binding constants that were measured, or follow from measured constants, ωB97M-V's values with no outer waters were 9.3 powers of ten off on average (185% of their mean size), with a mean error of +9.3. The other methods' average misses were: PBE0-D3(BJ) 10.0, r²SCAN-D4 10.1, LC-ωPBE-D3(BJ) 10.4, CCSD(T) 9.1 (on 188). Between like-charged cases that differ only in the ion or the ligand, the 2741 changes were off by 121% of their measured mean size, and 93% of the 1754 of a power of ten or more had the right sign. Within one oxidation state, the 2708 changes were off by 120% of their measured mean size, and 93% of the 1736 of a power of ten or more had the right sign. The check of ωB97M-V, whose marks were 2 powers of ten, 50% and 85%, was missed. For the 172 with a ligand that we class, like this one, as binding by two donors, the mean error was +9.8, with a standard deviation of 4.6. For the 7 with this ion, the mean error was +16.2, with a standard deviation of 8.6. For the 3 with this ligand, the mean error was +4.7. Too few have this case's charges to give an error for those.", "log₁₀ K of binding": {"ωB97M-V": 13.7, "PBE0-D3(BJ)": 15.5, "r²SCAN-D4": 14.1, "LC-ωPBE-D3(BJ)": 16.4}, "agreement": "The 4 methods agree in sign, and span 2.7, or 20% of ωB97M-V's value. They share the structures and the model of the water, whose errors aren't in that spread.", "in_another_continuum": {"ωB97M-V in C-PCM": 17.7}}], "free_energy's_parts_kJ_per_mol": {"ωB97M-V energy in a vacuum": -376.1, "ωB97M-V SMD solvation": 309.1, "B3LYP-D4 nuclear motion, with spin and symmetry": -11.1, "total with no outer waters": -78.1, "ωB97M-V change to the model with outer waters": 31.6, "total with 12 outer waters": -46.5}, "species": [{"species": "[Ga(H₂O)₆]³⁺", "spin": "singlet", "coordination_number": 6, "shape": "octahedral", "bonds_to_the_centre": [{"donor": "H₂O", "B3LYP-D4_lengths_Å": [1.991, 1.992, 1.993, 1.997, 1.997, 1.997], "ωB97M-V_bond_orders": [0.4, 0.4, 0.4, 0.41, 0.41, 0.41]}], "ωB97M-V_charges_e": {"Ga": 1.45, "H₂O, on average": 0.26}, "most_positive_proton": {"on": "O", "ωB97M-V_charge_e": 0.459, "B3LYP-D4_bond_length_Å": 0.974}, "ωB97M-V_levels_eV": {"highest filled": -13.334, "lowest empty": 0.024}, "ωB97M-V_dipole_D": 5.44, "ωB97M-V_SMD_solvation_energy_kJ_per_mol": -2002.0, "B3LYP-D4_zero_point_energy_kJ_per_mol": 399.4, "symmetry_number": 24, "searched": {"relaxations by the learned potential": 264, "constitutions ranked by DFT": 7, "forms that DFT began to relax": 4}, "its_clusters_with_outer_waters": [{"hydrogen_bonds_given_to_the_outer_waters": 12, "hydrogen_bonds_taken_from_them": 1, "ωB97M-V_charge_on_them_e": 1.03, "B3LYP-D4_bonds_to_the_centre_Å": {"H₂O": [1.981, 1.985, 1.989, 1.994, 2.031, 2.034]}, "ωB97M-V_chemical_potential_less_that_with_no_outer_waters_kJ_per_mol": -91.6}, {"hydrogen_bonds_given_to_the_outer_waters": 12, "hydrogen_bonds_taken_from_them": 2, "ωB97M-V_charge_on_them_e": 1.04, "B3LYP-D4_bonds_to_the_centre_Å": {"H₂O": [1.981, 1.982, 1.991, 1.997, 2.013, 2.026]}, "ωB97M-V_chemical_potential_less_that_with_no_outer_waters_kJ_per_mol": -92.7}, {"hydrogen_bonds_given_to_the_outer_waters": 12, "hydrogen_bonds_taken_from_them": 1, "ωB97M-V_charge_on_them_e": 1.04, "B3LYP-D4_bonds_to_the_centre_Å": {"H₂O": [1.988, 1.988, 1.991, 1.993, 2.008, 2.031]}, "ωB97M-V_chemical_potential_less_that_with_no_outer_waters_kJ_per_mol": -103.5}]}, {"species": "C₁₀H₈N₂", "spin": "singlet", "ωB97M-V_most_negative_donor's_charge_e": -0.4, "ωB97M-V_levels_eV": {"highest filled": -8.95, "lowest empty": 0.47}, "ωB97M-V_dipole_D": 5.25, "ωB97M-V_SMD_solvation_energy_kJ_per_mol": -44.4, "B3LYP-D4_zero_point_energy_kJ_per_mol": 414.4, "symmetry_number": 2, "searched": {"relaxations by the learned potential": 176, "constitutions ranked by DFT": 1, "forms that DFT began to relax": 2}, "its_clusters_with_outer_waters": [{"hydrogen_bonds_given_to_the_outer_waters": 0, "hydrogen_bonds_taken_from_them": 2, "ωB97M-V_charge_on_them_e": -0.2, "ωB97M-V_chemical_potential_less_that_with_no_outer_waters_kJ_per_mol": 11.1}, {"hydrogen_bonds_given_to_the_outer_waters": 0, "hydrogen_bonds_taken_from_them": 2, "ωB97M-V_charge_on_them_e": -0.2, "ωB97M-V_chemical_potential_less_that_with_no_outer_waters_kJ_per_mol": 5.3}, {"hydrogen_bonds_given_to_the_outer_waters": 0, "hydrogen_bonds_taken_from_them": 2, "ωB97M-V_charge_on_them_e": -0.19, "ωB97M-V_chemical_potential_less_that_with_no_outer_waters_kJ_per_mol": 10.2}]}, {"species": "[Ga(C₁₀H₈N₂)(H₂O)₄]³⁺", "spin": "singlet", "coordination_number": 6, "shape": "octahedral", "opposite_each_other": ["H₂O and H₂O", "H₂O and ring N of C₁₀H₈N₂", "H₂O and ring N of C₁₀H₈N₂"], "bonds_to_the_centre": [{"donor": "ring N of C₁₀H₈N₂", "B3LYP-D4_lengths_Å": [2.019, 2.027], "ωB97M-V_bond_orders": [0.45, 0.44]}, {"donor": "H₂O", "B3LYP-D4_lengths_Å": [2.02, 2.021, 2.036, 2.04], "ωB97M-V_bond_orders": [0.4, 0.39, 0.38, 0.38]}], "ωB97M-V_charges_e": {"Ga": 1.34, "C₁₀H₈N₂": 0.66, "H₂O, on average": 0.25}, "most_positive_proton": {"on": "O", "ωB97M-V_charge_e": 0.456, "B3LYP-D4_bond_length_Å": 0.974}, "ωB97M-V_levels_eV": {"highest filled": -9.63, "lowest empty": -0.801}, "ωB97M-V_dipole_D": 16.16, "ωB97M-V_SMD_solvation_energy_kJ_per_mol": -1675.7, "B3LYP-D4_zero_point_energy_kJ_per_mol": 691.9, "symmetry_number": 2, "searched": {"relaxations by the learned potential": 220, "constitutions ranked by DFT": 9, "forms that DFT began to relax": 6}, "B3LYP-D4_harmonic_wavenumbers_cm⁻¹": "17 42 66 90 97 99 127 138 154 162 172 201 209 212 217 231 252 259 282 341 369 385 388 415 427 432 459 468 482 487 498 554 562 663 668 684 727 737 753 755 764 784 784 792 840 924 928 1007 1011 1049 1051 1052 1062 1062 1084 1096 1128 1143 1161 1169 1296 1315 1328 1349 1368 1460 1479 1506 1536 1598 1602 1606 1617 1622 1633 1654 1671 3214 3214 3230 3230 3239 3246 3248 3250 3707 3711 3715 3718 3779 3786 3787 3787", "B3LYP-D4_atoms_Å": "Ga 0.000 0.000 0.000; N -0.908 1.585 0.878; C -0.329 2.466 1.708; C -1.047 3.521 2.263; C -2.397 3.655 1.938; C -2.991 2.738 1.070; C -2.216 1.702 0.548; C -2.737 0.676 -0.384; C -4.054 0.637 -0.842; C -4.433 -0.375 -1.725; C -3.494 -1.324 -2.131; C -2.196 -1.232 -1.637; N -1.841 -0.254 -0.789; H 0.728 2.320 1.925; H -0.547 4.219 2.935; H -2.991 4.472 2.355; H -4.042 2.832 0.805; H -4.776 1.384 -0.517; H -5.460 -0.419 -2.093; H -3.754 -2.128 -2.820; H -1.419 -1.942 -1.915; O 1.796 0.402 0.834; O -0.405 -1.222 1.583; O 0.580 1.136 -1.588; O 0.789 -1.595 -0.957; H 1.083 -2.342 -0.405; H 1.900 0.247 1.790; H 1.461 1.550 -1.550; H -1.058 -1.931 1.447; H 2.556 -0.025 0.400; H 0.357 -1.631 2.031; H 1.499 -1.421 -1.601; H 0.497 0.741 -2.474", "its_clusters_with_outer_waters": [{"hydrogen_bonds_given_to_the_outer_waters": 8, "hydrogen_bonds_taken_from_them": 0, "ωB97M-V_charge_on_them_e": 0.77, "B3LYP-D4_bonds_to_the_centre_Å": {"ring N of C₁₀H₈N₂": [2.065, 2.069], "H₂O": [1.976, 1.981, 1.999, 2.021]}, "ωB97M-V_chemical_potential_less_that_with_no_outer_waters_kJ_per_mol": -73.5}], "the_first_cluster's_B3LYP-D4_atoms_Å": "Ga 0.000 0.000 0.000; N -0.540 1.625 1.155; C 0.310 2.346 1.898; C -0.118 3.449 2.632; C -1.467 3.801 2.582; C -2.346 3.043 1.806; C -1.849 1.949 1.096; C -2.687 1.071 0.247; C -4.066 1.227 0.096; C -4.762 0.328 -0.713; C -4.068 -0.701 -1.352; C -2.692 -0.794 -1.161; N -2.032 0.072 -0.382; H 1.350 2.021 1.895; H 0.599 4.015 3.227; H -1.839 4.660 3.143; H -3.402 3.305 1.756; H -4.593 2.032 0.604; H -5.841 0.433 -0.841; H -4.577 -1.423 -1.990; H -2.096 -1.574 -1.632; O 1.907 0.125 0.504; O -0.307 -1.220 1.553; O 0.278 1.288 -1.533; O 0.281 -1.484 -1.282; H 0.334 -2.436 -1.001; H 2.290 -0.542 1.154; H 1.048 1.917 -1.521; H -1.257 -1.380 1.812; H 2.580 0.255 -0.221; H 0.174 -2.100 1.606; H 1.043 -1.359 -1.927; H 0.247 0.929 -2.461; O 0.050 -5.208 3.600; H -0.748 -5.686 3.325; H 0.672 -5.906 3.862; O 0.775 -4.090 -0.902; H 1.547 -4.137 -1.523; H 0.130 -4.740 -1.220; O 2.934 -1.605 2.194; H 3.822 -1.883 1.925; H 2.356 -2.398 2.069; O 2.393 2.887 -1.948; H 2.232 3.020 -2.921; H 2.561 3.760 -1.563; O 0.501 0.450 -4.074; H -0.233 0.075 -4.584; H 1.128 -0.290 -3.901; O -2.849 -1.571 2.273; H -2.966 -2.250 2.956; H -3.412 -1.861 1.537; O 2.895 -3.939 -2.618; H 2.824 -4.501 -3.432; H 3.752 -4.159 -2.222; O 2.678 -5.475 -4.860; H 1.941 -6.106 -4.819; H 2.509 -4.955 -5.662; O 2.295 -1.279 -2.966; H 2.631 -2.205 -2.909; H 2.934 -0.698 -2.493; O 1.738 2.881 -4.562; H 1.310 1.994 -4.529; H 2.469 2.790 -5.193; O 3.659 0.563 -1.456; H 4.599 0.606 -1.225; H 3.374 1.487 -1.672; O 1.035 -3.473 1.725; H 0.983 -3.861 0.820; H 0.684 -4.141 2.362"}], "run_times": ["a search by a learned potential (OrbMol-v2, with a cheap continuum), with single points by B3LYP-D4 in C-PCM water in PySCF, 3 runs (3 to 22 atoms): 18 to 353 s each on 8 vCPUs (AMD EPYC).", "relaxation of the likeliest forms by B3LYP-D4 in C-PCM water, in PySCF, 2 runs (19 to 20 atoms): 108 to 287 s each on 8 vCPUs (AMD EPYC).", "a search by a learned potential (OrbMol-v2, with a cheap continuum), with single points and forces by B3LYP-D4 in C-PCM water in PySCF (22 atoms): 124 s on 8 vCPUs (Intel Xeon).", "relaxation of the likeliest forms by B3LYP-D4 in C-PCM water, in PySCF (3 atoms): 17 s on 4 vCPUs (AMD EPYC).", "vibrations by B3LYP-D4 in C-PCM water, in PySCF (3 atoms): 5 s on 4 vCPUs (AMD EPYC).", "def2-TZVPD single points in PySCF, in four functionals in SMD water, and in ωB97M-V also in C-PCM and a vacuum, 6 runs (3 to 20 atoms): 11 to 558 s each on 4 vCPUs (AMD EPYC, Intel Xeon).", "vibrations by B3LYP-D4 in C-PCM water, in PySCF, 2 runs (19 to 20 atoms): 291 to 416 s each on 16 vCPUs (AMD EPYC, Intel Xeon).", "a search of outer waters by a learned potential (OrbMol-v2, with a cheap continuum), 7 runs (55 to 69 atoms): 715 to 2,086 s each on 32 vCPUs (AMD EPYC, Intel Xeon).", "relaxation with outer waters by B3LYP-D4 in C-PCM water, in PySCF, 6 runs (55 to 56 atoms): 706 to 1,029 s each on 16 vCPUs (AMD EPYC, Intel Xeon).", "vibrations with outer waters by B3LYP-D4 in C-PCM water, in PySCF, 17 runs (55 to 69 atoms): 1,542 to 3,278 s each on 32 vCPUs (AMD EPYC, Intel Xeon).", "def2-TZVPD single points in PySCF, in three functionals in SMD water, 3 runs (55 atoms): 912 to 1,044 s each on 16 vCPUs (AMD EPYC).", "def2-TZVPD single points in PySCF, in three functionals in SMD water, 3 runs (56 atoms): 689 to 783 s each on 32 vCPUs (AMD EPYC, Intel Xeon).", "a search by a learned potential (OrbMol-v2, with a cheap continuum), with single points and forces by B3LYP-D4 in C-PCM water in PySCF (36 atoms): 740 s on 16 vCPUs (AMD EPYC).", "relaxation of the likeliest forms by B3LYP-D4 in C-PCM water, in PySCF (36 atoms): 776 s on 16 vCPUs (AMD EPYC).", "def2-TZVPD single points in PySCF, in four functionals in SMD water, and in ωB97M-V also in C-PCM and a vacuum, 3 runs (33 atoms): 1,592 to 1,946 s each on 8 vCPUs (AMD EPYC, Intel Xeon).", "vibrations by B3LYP-D4 in C-PCM water, in PySCF (33 atoms): 963 s on 32 vCPUs (AMD EPYC).", "relaxation with outer waters by B3LYP-D4 in C-PCM water, in PySCF (69 atoms): 1,484 s on 32 vCPUs (AMD EPYC).", "def2-TZVPD single points in PySCF, in three functionals in SMD water (69 atoms): 1,478 s on 60 vCPUs (AMD EPYC)."]}